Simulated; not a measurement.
{"formula": "Sr5OS4", "space_group": "I4", "property": "Bader charges", "method": {"name": "r²SCAN+rVV10, with Bader's analysis of the density", "program": "our DFT code", "known_error": "In our tests on over 100 crystals, our DFT code's and VASP's mean charges of an element differed by 0.01 e in the median, and by about 0.3 e at most, in perchlorates, where our DFT code's match a calculation with all the electrons."}, "notes": ["A Bader charge is not an oxidation state: in a salt it's usually smaller, and in an alloy it also counts how the atoms share the space.", "Our own script averages the atoms' charges, and gives any maximum of the density on a bond between two like atoms of a non-metal or metalloid to those atoms.", "The remaining notes are on the crystal's structure and ground state.", "The gap in r²SCAN+rVV10 is typically 20 to 30% too narrow, by our tests."], "structure": {"cell": {"a": 9.22, "c": 5.959}, "sites": [["Sr", "2a", 0, 0, 0], ["Sr", "8c", 0.0906, 0.2784, 0.4559], ["O", "2a", 0, 0, 0.415], ["S", "8c", 0.0955, 0.2992, 0.9536]], "relaxed_in": "r²SCAN+rVV10", "starting_structure": "a calculated one from the Alexandria database"}, "values": {"mean_charges_e": {"Sr": 1.52, "O": -1.54, "S": -1.51}, "mean_basin_volumes_Å3": {"Sr": 18.8, "O": 22.0, "S": 34.4}}, "ground_state": {"method": "r²SCAN+rVV10", "program": "our DFT code", "energy_above_hull_meV_per_atom": 81, "magnetic_order": "none"}, "run_times": {"this_property": ["Our DFT code, r²SCAN+rVV10 single point with Bader charges (10 atoms, 160 k-points): 21 s on 4 vCPUs (AMD EPYC)."]}}